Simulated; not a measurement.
{"formula": "YNbPd2Sn2", "space_group": "Pmn2_1", "property": "refractive index and optical absorption", "method": {"name": "r²SCAN by independent particles, moved to HSE06's gap, without excitons, local fields, phonons or spin–orbit coupling", "program": "dft", "known_error": "In our tests on 54 crystals with direct gaps over 1.2 eV, it missed the refractive index measured below the gap by 3% on average, while Abbe numbers were about a quarter too high, and absorption near the edge was often only half the measured."}, "notes": ["The onsets share the error of HSE06's gap. In our tests on nine compounds of Pd, Pt or Ir without moments, none an oxide, fluoride or chloride, HSE06 missed the measured gap by 0.3 eV on average, either way.", "The remaining notes are on the crystal's structure and ground state.", "In an intermetallic compound, boride, carbide or silicide of a transition metal, the gap in r²SCAN can be too wide as well as too narrow."], "values": {"refractive_index_at_long_wavelengths": 4.57, "electronic_permittivity": 20.9, "refractive_index_at_589_nm": 4.95, "refractive_index_at_589_nm_by_polarisation": {"along a": 5.42, "along b": 4.78, "along c": 4.61}, "birefringence_at_long_wavelengths": 0.076, "birefringence_at_589_nm": 0.813, "abbe_number": null, "onset_of_direct_absorption_at_1_per_μm_eV": 1.07, "onset_above_band_gap_eV": 0.51, "onset_of_direct_absorption_at_10_per_μm_eV": 1.29, "direct_absorption_at_589_nm_per_μm": 65, "efficiency_of_an_ideal_solar_cell_0.5_μm_thick_by_direct_absorption_percent": 12.5}, "structure": {"cell": {"a": 4.498, "b": 9.052, "c": 6.425}, "sites": [["Y", "2a", 0, 0.1219, 0], ["Nb", "2a", 0, 0.6238, 0.0054], ["Pd", "2a", 0, 0.3886, 0.2633], ["Pd", "2a", 0, 0.8554, 0.2385], ["Sn", "2a", 0, 0.1334, 0.4929], ["Sn", "2a", 0, 0.6206, 0.5158]], "relaxed_in": "r²SCAN", "starting_structure": "a calculated one from the Open Quantum Materials Database"}, "ground_state": {"method": "r²SCAN", "program": "dft", "energy_above_hull_meV_per_atom": 30, "magnetic_order": "none"}, "notes_on_the_results": {"notes": ["Every transition is moved up by 0.11 eV, which makes the least direct gap 0.70 eV, as in HSE06. The band gap in HSE06 is 0.56 eV, and without phonons nothing is absorbed between the two.", "The transition across r²SCAN's least direct gap, at Γ, is weak: its Kane energy 2|p|²/m is 0.02 eV, as a mean over polarisations (0.00 along a, 0.00 along b and 0.06 along c). The first transition at that point whose mean Kane energy is 1 eV or more lies 1.58 eV higher.", "Direct absorption that is under 1 per μm, but can still matter in a thick piece, begins at the least direct gap of 0.70 eV.", "Some polarisation reaches 1 per μm at 1.03 eV, and at 1.13 eV all of them do, a spread of 0.10 eV. By axis, it is first reached at 1.03 eV along a, 1.13 eV along b and 1.09 eV along c.", "Up to 8 eV, the mean ε₂, smoothed by 0.1 eV, has peaks of 28 at 2.1 eV and 12 at 4.9 eV.", "Light of 589 nm lies above the direct gap, so the index there is the real part of a complex one, which we haven't tested and which can change fast with the wavelength. The mean index doesn't rise from 656 nm to 486, where it is 5.39 and 3.49, so it has no Abbe number.", "Sunlight (AM1.5G) offers 64.1 mA/cm² above the band gap of 0.56 eV, of which a film 500 nm thick on a mirror, with no reflection at its front, absorbs 46.7 by direct transitions. With only the radiative loss of a perfect absorber with that gap, a film's efficiency would be 12.5%."]}, "run_times": {"this_property": ["HSE06 single point with band energies (12 atoms, 72 k-points, bands at 3 k-points): 37 s on 16 vCPUs (AMD EPYC).", "r²SCAN single point with independent-particle optics (12 atoms, 120 k-points, 60-point k-mesh for the optics, 178 bands, k·p interpolation between the k-points): 1.7 min on 4 vCPUs (AMD EPYC).", "r²SCAN single point with independent-particle optics (12 atoms, 120 k-points, 1 k-point for the optics, 58 empty bands): 52 s on 4 vCPUs (AMD EPYC).", "Together these used 20 vCPU-minutes."]}}